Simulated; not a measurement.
{"formula": "CaCu2", "space_group": "C2/m", "property": "plasma frequency and Fermi velocity", "method": {"name": "r²SCAN", "program": "The DFT code and BoltzTraP2 26.3.1", "known_error": "In our tests on 28 metals, its plasma frequencies missed the measured ones by 13% in the median and were mostly too high, most of all in the magnets Fe and FeSn, at 1.7 and 2.6 times the measured."}, "notes": ["BoltzTraP2 interpolated the bands from 1414 irreducible k-points. The sums over the Fermi surface are at 300 K, without spin–orbit coupling. The plasma frequency is Drude's, unscreened. All electrons are taken to have one mean free path λ, which isn't calculated. Correlations that make electrons heavier are left out."], "caution": "The crystal's structure or ground state is in some doubt; see the notes after the results.", "values": {"plasma_frequency_eV": 5.15, "rms_fermi_velocity_1e5_m_per_s": 6.56, "resistivity_times_mean_free_path_1e-16_ohm_m2": 12.8, "lowest_plasma_frequency_eV": 3.87, "highest_plasma_frequency_eV": 5.71, "resistivity_times_mean_free_path_along_best_axis_1e-16_ohm_m2": 10.3, "resistivity_times_mean_free_path_along_worst_axis_1e-16_ohm_m2": 21.9}, "structure": {"cell": {"a": 10.407, "b": 4.124, "c": 5.674, "beta": 108.8}, "sites": [["Ca", "4i", 0.1072, 0, 0.3078], ["Cu", "4i", 0.2196, 0, 0.8838], ["Cu", "4i", 0.3979, 0, 0.3024]], "relaxed_in": "r²SCAN", "starting_structure": "a calculated one from the Alexandria database"}, "ground_state": {"method": "r²SCAN", "program": "dft", "energy_above_hull_meV_per_atom": 33, "magnetic_order": "none"}, "notes_on_the_results": {"notes": ["The plasma frequency is 5.71 eV along b, 5.67 at 24° from the normal to the ab plane and 3.87 along [10−1], with a root mean square of 5.15. On their own k-mesh, these sums have 0.45 states per eV and atom at the Fermi level.", "The resistivity times λ is 10.3 × 10⁻¹⁶ Ω m² at 23° from the normal to the ab plane, 10.9 along b and 21.9 along [10−1], with a harmonic mean of 12.8.", "The remaining notes are on the crystal's structure and ground state.", "Another structure of this formula, one built by analogy with a form of EuCu₂, in space group Imma, lies 11 meV per atom below the crystal."]}, "run_times": {"this_property": ["r²SCAN single point with band energies (6 atoms, 392 k-points, bands at 186 k-points): 40 s on 4 vCPUs (Intel Xeon).", "r²SCAN single point with band energies, 4 runs (6 atoms, 392 k-points): from 10 s (bands at 523 k-points) to 20 s (bands at 1,414 k-points) on 16 vCPUs (Intel Xeon), summing to 56 s.", "BoltzTraP2, band interpolation and Boltzmann transport, 3 runs (6 atoms, 4 bands): from 9 s (186 irreducible k-points) to 18 s (1,414 irreducible k-points) on 4 vCPUs (AMD EPYC), summing to 38 s.", "Together these used 20 vCPU-minutes."]}}